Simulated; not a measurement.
{"formula": "SrAlGe3", "space_group": "I4mm", "property": "optical response and colour of a metal", "method": {"name": "r²SCAN", "program": "dft", "known_error": "In our tests on 21 metals, its reflectance near 633 nm missed the measured one by 4 percentage points in the median, but by 19 to 28 in copper, TiN and AuAl₂, and in an earlier test by 38 in VN."}, "notes": ["The spectrum is that of independent particles, without local fields or spin–orbit coupling. The free electrons' damping isn't calculated, but taken as 0.1 eV. The transitions between bands are smeared by 0.1 eV, and their lifetimes, which would smooth peaks and dips, are left out.", "A reflectance is a flat surface's at normal incidence, and the colour is that of its mirror reflection in daylight. They and ε are means over polarisations. The film is free-standing and has that mean ε, and the sunlight is AM1.5G. The sphere is far smaller than the wavelength, and a value for a range is a mean over photon energy. The dip is the lowest clear local minimum from 390 to 750 nm, and its place is only rough.", "The lowest plasmon is taken as the first energy at which ε₁ rises through zero with an ε₂ under 2, or under 5 if that zero is sharp. The strongest peak of energy loss can lie far higher. Over 8 eV ε₁ often grazes zero, so the plasmon can be many eV wide, and another zero could have counted. Its energy hasn't been tested against measurement."], "structure": {"cell": {"a": 4.822, "c": 9.523}, "sites": [["Sr", "2a", 0, 0, 0], ["Al", "2a", 0, 0, 0.3622], ["Ge", "2a", 0, 0, 0.6318], ["Ge", "4b", 0, 0.5, 0.2488]], "relaxed_in": "r²SCAN", "starting_structure": "a calculated one from the Alexandria database"}, "values": {"unscreened_plasma_energy_of_free_electrons_eV": 6.15, "least_unscreened_plasma_energy_over_polarisations_eV": 1.52, "polarisation_of_plasmon_and_onset": "across c", "lowest_plasmon_eV": 14.03, "interband_onset_eV": null, "reflectance_percent": {"450 nm": 56, "550 nm": 56, "633 nm": 47, "650 nm": 48}, "permittivity_at_633_nm": {"ε1": 9.1, "ε2": 13}, "dip_in_reflectance": {"wavelength_nm": 630, "reflectance_percent": 47}, "interband_ε2": {"0.5 eV": 78, "0.75 eV": 32, "1 eV": 13, "1.25 eV": 9.3, "1.5 eV": 8.4, "2 eV": 14, "3 eV": 22, "5 eV": 6.1}, "colour_CIELAB": {"L*": 78, "a*": -5, "b*": -2, "C*": 6}, "sunlight_absorbed_by_an_opaque_piece_percent": 38, "daylight_through_a_10_nm_film_percent": 21, "width_of_hyperbolic_range_eV": 0.99, "absorption_of_a_small_sphere_in_water_um2_per_um3": {"400 to 700 nm": 11, "700 to 1350 nm": 3.5}, "mean_interband_ε2_from_800_to_2500_nm": 25}, "ground_state": {"method": "r²SCAN", "program": "dft", "energy_above_hull_meV_per_atom": 133, "magnetic_order": "none"}, "notes_on_the_results": {"notes": ["The free electrons' plasma energy is 6.15 eV (7.5 across c and 1.5 along c). The plasmon is given for light polarised across c, where the crystal conducts best. That polarisation's ε₁ first rises through zero at 1.94 eV, but with an ε₂ of 14 that is too damped to count as a plasmon. The lowest zero that is sharp, or has little loss, is the plasmon at 14.03 eV.", "Up to 8 eV, the mean ε₂ of the transitions between bands has local peaks of 84 at 0.6 eV and 24 at 3.2 eV. For light polarised across c, the ε₂ of the transitions between bands is already over 1 at 0.3 eV, the lowest energy that is looked at, so no onset is given. A clear window, in which it stays under 1 just above the plasmon, is looked for only where the plasmon lies under 5 eV.", "Between 0.5 and 5 eV, a small sphere of it in water absorbs with its most prominent peak at 1.85 eV, where its cross-section for each volume is 11 μm² per μm³ and ε is −3.5 + 13i for the polarisation that absorbs most. By 5 eV that cross-section has risen further, to 71. The sphere's plasmon needs ε₁ near −3.5 and a small ε₂.", "From 0.61 eV to 1.60 eV the crystal is hyperbolic: ε₁ is negative for one polarisation and positive for another, and in both larger in size than ε₂. The loss matters least at 1.00 eV, where ε is −61 + 24i across c and 15 + 2.9i along c. Its lower end is set by the positive ε₁, and just beyond it ε is 9.0 + 9.2i along c. Its upper end is set by the negative ε₁, and just beyond it ε is −12 + 12i across c.", "The remaining notes are on the crystal's structure and ground state.", "The crystal's relaxation began in space group Fmm2 with 5 atoms in the primitive cell, and ended within 0.03 Å of the higher symmetry of space group I4mm."]}, "run_times": {"this_property": ["r²SCAN single point with independent-particle optics (5 atoms, 600 k-points, 37 empty bands, k·p interpolation between the k-points): 8.8 min on 4 vCPUs (Intel Xeon)."]}}